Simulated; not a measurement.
{"material": "Ruddlesden–Popper Sr₃Ti₂O₇ with 1 Pb for Sr in 2 formula units, stress-free", "wanted": "its permittivity, soft modes and gap, as a capacitor's dielectric", "series": ["Ruddlesden–Popper Sr₃Ti₂O₇ with 1 M for Sr in 2 formula units, stress-free: M changes", "Ruddlesden–Popper Sr₃Ti₂O₇ with n times 1 Pb for Sr, in the lowest arrangement found, stress-free: the share changes"], "method": "Plane-wave PAW DFT in VASP 6.6.1 (a patched build, r10), at 0 K and without spin, in a neutral periodic cell, Sr₅PbTi₄O₁₄. It has a cutoff of 600 eV, mostly the GW potentials, a correction for Pulay stress, and 16 k-points, moved a quarter of a step off Γ. The learned potential PET-MAD relaxed all 2 distinct arrangements of the added and missing atoms. It then searched for distortions from 35 shaken starts, and PBEsol relaxed its lowest minimum. Each functional relaxed the atoms and the lattice itself, and went on downhill wherever a vibration at Γ was unstable, alone or with a strain, whose stiffness was taken from the learned potential. So only distortions with this cell's period were tried. Force constants are by central differences: along all 69 directions in PBEsol, and along the soft and polar ones (20 in r²SCAN+rVV10 and 19 in the LDA) in the others, with PBEsol's between the rest. Optical permittivities and Born charges are by perturbation theory, which VASP doesn't have for meta-GGAs. So each permittivity that is labelled r²SCAN+rVV10 has that functional's structure and forces, but PBEsol's optical part and Born charges on that structure. For fields of 1 MV/cm, the atoms are relaxed at fixed strain under the field's forces on their zero-field Born charges, with the symmetry that the field leaves. Gaps are on a finer mesh through Γ. A hybrid's is for the r²SCAN+rVV10 structure, as PBEsol's gap there plus the hybrid's change from it on a coarse mesh. The dielectric-dependent hybrid is PBE0 with its share of exact exchange set to 1 over PBEsol's mean optical permittivity there.", "definitions": "Permittivities are relative and at fixed strain, for one domain with classical ions at 0 K, and have no part from moving walls, hopping defects or carriers. a, b and c are the conventional axes of the ideal Ruddlesden–Popper structure, as this cell deforms them. Where it shears them, values along a, b and c are along the three perpendicular directions that lie nearest to them. A mean is a third of the trace. A numerical range is for every force constant being 0.1 eV/Å² stiffer or softer, and a permittivity is given as over a value where a direction that carries a dipole is too flat to resolve. The permittivity between two fields is the change in electric displacement over the change in field, each applied to the relaxed cell. An axis's soft mode is the lowest transverse vibration that gives at least a tenth of the ions' permittivity along it, or else the one that gives most. Where several give about a tenth, a slight change in the forces can change which that is. A negative frequency is an imaginary one. A polar distortion is one that allows a polarisation which the ions on their ideal sites wouldn't, and may be only a dopant's off-centring. Shifts are from the nearest ideal sites, less the anions' mean shift. Their polarisation has no part from the electrons, and includes that of the atoms that move around a dopant or vacancy, which isn't ferroelectricity. Space groups hold within 0.012 Å, and coordinations are Hoppe's effective ones. A cell's framework is the bonds of the cations on Ti's sites, up to 1.3 times each one's mean length. The cell counts as its phase while it keeps most of the ideal framework's bonds, gains few others, and keeps roughly its shape, so it may be tilted, distorted, or rebuilt around a dopant.", "known_errors": ["Against measurements, where the first method is judged by marks that were set beforehand. In these checks alone, a cell with any polar distortion counts as having a 1/ε of 0, since none of the measured crystals is ferroelectric.", "1/ε of titanates and KTaO₃ at room temperature, in r²SCAN+rVV10, PBEsol and the LDA: 5 values are off by a mean 46%, 61% and 32%, or with signs −43%, −61% and −12% (mark 20%). That misses. Scored again afterwards, with each polar cell's own permittivity: 5 values are off by a mean 36%, 42% and 32%, or with signs −33%, −41% and −12%.", "1/ε of rutile, titanates and BaZrO₃ under 50 K, in r²SCAN+rVV10, PBEsol and the LDA: 6 values are off by a mean 32%, 49% and 31%, or with signs −27%, −49% and −2.7% (mark 20%). That misses.", "1/ε between undoped oxides or their axes, in r²SCAN+rVV10, PBEsol and the LDA: 20 changes are off by 23%, 24% and 26% of their mean size (mark 50%); the sign is right in 20, 20 and 20 of 20 (mark 80%). That passes. Scored again afterwards, with each polar cell's own permittivity: 20 changes are off by 24%, 26% and 26% of their mean size; the sign is right in 20, 19 and 20 of 20.", "1/ε with doping or alloying, in rutile, perovskites and MgO, where Al in rutile has only a sign, in r²SCAN+rVV10, PBEsol and the LDA: 7 changes are off by 132%, 122% and 136% of their mean size (mark 50%); the sign is right in 8, 5 and 7 of 10 (mark 80%). That misses. Scored again afterwards, with each polar cell's own permittivity: 7 changes are off by 62%, 72% and 63% of their mean size; the sign is right in 8, 6 and 7 of 10.", "Whether a crystal, alloy or strained film is ferroelectric when cold, in r²SCAN+rVV10, PBEsol and the LDA: it's right in 17, 15 and 17 of 19 (mark 80%). That passes.", "SrTiO₃'s permittivity between ±1 MV/cm at room temperature, from a fit that is probably extrapolated, and which of two directions in rutile a field lowers more, in r²SCAN+rVV10, PBEsol and the LDA: 1 value is off by 39%, 54% and 17%, or with signs 39%, 54% and 17% (mark 30%); the sign is right in 1, 1 and 1 of 1 (mark 100%). That misses.", "Undoped oxides' soft modes at room temperature, in r²SCAN+rVV10, PBEsol and the LDA: 11 values are off by a mean 17%, 27% and 15%, or with signs −14%, −27% and −9% (mark 15%). That misses.", "Undoped oxides' lattice constants at room temperature, in r²SCAN+rVV10, PBEsol and the LDA: 12 values are off by a mean 0.2%, 0.3% and 1.2%, or with signs −0.2%, −0.3% and −1.2% (mark 0.5%). That passes.", "Undoped oxides' optical permittivity, which for the first method is PBEsol's on its structure, in r²SCAN+rVV10, PBEsol and the LDA: 7 values are off by a mean 15%, 16% and 15%, or with signs 15%, 16% and 15% (mark 10%). That misses.", "Undoped oxides' gaps, mostly optical ones, in HSE06, the dielectric-dependent hybrid, r²SCAN+rVV10, PBEsol and the LDA: 18 values are off by a mean 8%, 6%, 29%, 42% and 40%, or with signs −2.6%, 3.0%, −29%, −42% and −40% (mark 10%); 11 changes are off by 38%, 20%, 38%, 48% and 43% of their mean size (mark 50%); the sign is right in 10, 11, 10, 9 and 10 of 11 (mark 80%). That passes.", "A ferroelectric cell's permittivity is that of one frozen domain. So a dopant or strain that makes it more polar can lower it here, and yet raise it at room temperature, by bringing the Curie point nearer. No such permittivity has a check against measurements.", "A finer k-mesh moved a soft mode's force constant by up to 0.1 eV/Å² in rutile, anatase and SrTiO₃, which is about 3% of a permittivity of 100, and 30% of one of 1,000. Equivalent axes can differ by as much. Four cases were repeated whole on finer meshes, which moved their gaps by under 1%.", "In the first 63 repeats in Quantum ESPRESSO, with other potentials, PBEsol's 1/ε differed by a median 3%. Soft crystals differed more: KTaO₃'s permittivity was about 330 here and 2,500 there, and BaO's 109 and 75.", "A doped cell is one arrangement, and not an average over them. So the arrangement, and the cell's shape, can decide the sign of a change, and of a trend with the share.", "The learned potential slightly favours polar forms. Of the first 135 cells that were searched again from another seed, two ended lower, by 1 and 4 meV per formula unit. "], "doubts": ["Some of these results are doubtful; see the notes after them."], "static_permittivity_along_a_b_c": {"r²SCAN+rVV10": [123, 187, 43.7], "PBEsol": [159, 261, 45.2], "LDA": [115, 158, 40.1]}, "mean_static_permittivity": {"r²SCAN+rVV10": 118, "PBEsol": 155, "LDA": 104}, "optical_permittivity_along_a_b_c": {"PBEsol on the r²SCAN+rVV10 structure": [5.97, 6.05, 5.71], "PBEsol": [5.96, 6.04, 5.72], "LDA": [6.03, 6.07, 5.74]}, "along b (the most polarisable axis in PBEsol)": {"static_permittivity's_numerical_range": {"r²SCAN+rVV10": [172, 205], "PBEsol": [232, 300], "LDA": [147, 171]}, "permittivity_between_fields_of_±1_MV_per_cm": {"r²SCAN+rVV10": 143, "PBEsol": 163, "LDA": 131}, "polarisation_gained_in_each_field_uC_per_cm2": {"r²SCAN+rVV10": [12.28, 12.79], "PBEsol": [13.85, 14.75], "LDA": [11.38, 11.62]}, "energy_stored_in_each_field_J_per_cm3": {"r²SCAN+rVV10": [5.49, 5.63], "PBEsol": [5.79, 5.91], "LDA": [5.24, 5.3]}}, "soft_mode_along_a_b_c_per_cm": {"r²SCAN+rVV10": [112, 63, 184], "PBEsol": [95, 83, 89], "LDA": [111, 98, 94]}, "its_share_of_the_ions'_permittivity": {"r²SCAN+rVV10": [0.28, 0.11, 0.26], "PBEsol": [0.13, 0.52, 0.11], "LDA": [0.24, 0.17, 0.14]}, "the_cell's_lowest_and_highest_optical_vibration_per_cm": {"PBEsol": [61, 810]}, "gap_eV": {"r²SCAN+rVV10": 1.73, "PBEsol": 1.39, "LDA": 1.27, "HSE06": 2.55, "dielectric-dependent hybrid": 2.67}, "dielectric-dependent_hybrid's_share_of_exact_exchange": 0.169, "space_group": {"r²SCAN+rVV10": "P1, with a polar distortion", "PBEsol": "P1, with a polar distortion", "LDA": "P1, with a polar distortion"}, "a_b_c_A": {"r²SCAN+rVV10": [3.9, 3.89, 20.383], "PBEsol": [3.897, 3.886, 20.315], "LDA": [3.858, 3.85, 20.123]}, "angles_deg": {"r²SCAN+rVV10": [90.1, 89.4, 90.0], "PBEsol": [90.1, 89.5, 90.0], "LDA": [90.1, 89.5, 90.0]}, "volume_per_formula_unit_A3": {"r²SCAN+rVV10": 154.61, "PBEsol": 153.8, "LDA": 149.43}, "mean_polar_shift_of_Ti_along_a_b_c_A": {"r²SCAN+rVV10": [-0.042, 0.004, -0.006], "PBEsol": [-0.044, 0.005, -0.008], "LDA": [-0.032, 0.003, -0.011]}, "polarisation_of_the_ions'_shifts_by_formal_charges_uC_per_cm2": {"r²SCAN+rVV10": 7.3, "PBEsol": 7.6, "LDA": 6.3}, "mean_angle_at_the_anions_that_join_octahedra_deg": {"r²SCAN+rVV10": 176.7, "PBEsol": 176.1, "LDA": 176.1}, "what_explains_them_in_r²SCAN+rVV10": {"by_element": {"Sr": {"mean_bond_A": 2.699, "shortest_bond_A": 2.49, "coordination": 10.0, "largest_shift_A": 0.05, "mean_PBEsol_born_charge_along_a_b_c_e": [2.49, 2.48, 2.66]}, "Pb": {"mean_bond_A": 2.607, "shortest_bond_A": 2.433, "coordination": 7.1, "largest_shift_A": 0.2, "mean_PBEsol_born_charge_along_a_b_c_e": [3.24, 3.34, 3.98]}, "Ti": {"mean_bond_A": 1.952, "shortest_bond_A": 1.88, "coordination": 5.9, "largest_shift_A": 0.06, "mean_PBEsol_born_charge_along_a_b_c_e": [6.94, 7.1, 6.02]}, "O": {"largest_shift_A": 0.18, "mean_PBEsol_born_charge_along_a_b_c_e": [-3.1, -3.15, -2.95]}}, "framework's_bonds": {"ideal": 24, "lost": 0, "new": 0}, "valence_edge": {"over_the_mean_potential_at_the_oxygen_cores_eV": 122.73, "elements'_shares": {"O": 0.64, "Pb": 0.32}}, "conduction_edge": {"over_the_mean_potential_at_the_oxygen_cores_eV": 124.45, "elements'_shares": {"Ti": 0.95}}}, "changes": {"from": "Ruddlesden–Popper Sr₃Ti₂O₇, stress-free", "1000 over the mean static permittivity": {"r²SCAN+rVV10": -1.4, "PBEsol": -0.8, "LDA": -1.6, "methods_agree_on_the_sign": "yes"}, "the permittivity between fields of ±1 MV/cm along the most polarisable axis": {"r²SCAN+rVV10": 30.0, "PBEsol": 27.0, "LDA": 25.0, "methods_agree_on_the_sign": "yes"}, "the gap, in eV": {"r²SCAN+rVV10": -0.62, "PBEsol": -0.53, "LDA": -0.64, "HSE06": -0.92, "dielectric-dependent hybrid": -0.94, "methods_agree_on_the_sign": "yes"}}, "wholly_in_r²SCAN+rVV10": {"method": "The same structure and force constants, with r²SCAN+rVV10's own optical permittivity and Born charges, from finite fields on a k-mesh of their own. In tests in PBEsol, such meshes made the optical permittivity 2 to 3% too low.", "static_permittivity_along_a_b_c": [117, 181, 42.6], "optical_permittivity_along_a_b_c": [5.33, 5.38, 5.19]}, "r²SCAN+rVV10_structure": {"cell_A": [[3.899, 3.889, 0.019], [3.901, -3.891, 0.025], [-2.006, -1.937, -10.201]], "fractional_positions": {"Sr": "0.1847 0.5010 0.3684; 0.9987 0.4987 0.9998; 0.3123 0.9955 0.6318; 0.4993 0.9979 0.0017; 0.8138 0.4975 0.6312", "Pb": "0.6726 0.9799 0.3779", "Ti": "0.4010 0.4974 0.8048; 0.0935 0.9974 0.1943; 0.9018 0.9980 0.8082; 0.5936 0.4952 0.1921", "O": "0.1532 0.2475 0.8073; 0.1540 0.7470 0.8119; 0.2999 0.4996 0.6127; 0.3447 0.2609 0.1893; 0.6513 0.2492 0.8044; 0.2219 0.9956 0.3866; 0.8058 0.9880 0.6166; 0.9958 0.0096 0.9995; 0.3470 0.7575 0.1825; 0.6518 0.7487 0.8092; 0.8539 0.7520 0.1885; 0.8540 0.2574 0.1952; 0.6880 0.5337 0.3862; 0.5073 0.4948 0.9997"}}, "notes_on_the_results": {"doubts": ["In r²SCAN+rVV10, PBEsol and the LDA the cell is polar, so its permittivity may be a frozen ferroelectric's, and far from that at room temperature."]}, "run_times": ["a search with the learned potential PET-MAD (24 atoms): 113 s on 16 vCPUs (AMD EPYC).", "PBEsol relaxation in VASP, 2 runs (24 atoms): 352 to 773 s each on 16 vCPUs (AMD EPYC).", "PBEsol forces on displaced atoms in VASP, 12 runs (24 atoms): 1,056 to 1,729 s each on 16 vCPUs (AMD EPYC).", "r²SCAN+rVV10 relaxation in VASP, 2 runs (24 atoms): 1,315 to 1,864 s each on 16 vCPUs (Intel Xeon).", "PBEsol permittivity and Born charges by perturbation theory in VASP, 2 runs (24 atoms): 1,304 to 1,665 s each on 16 vCPUs (AMD EPYC, Intel Xeon).", "r²SCAN+rVV10 forces on displaced atoms in VASP, 11 runs (24 atoms): 798 to 1,383 s each on 16 vCPUs (AMD EPYC, Intel Xeon).", "r²SCAN+rVV10 relaxation under constant forces in VASP, 4 runs (24 atoms): 1,190 to 2,019 s each on 16 vCPUs (AMD EPYC).", "r²SCAN+rVV10 levels on a fine mesh in VASP (24 atoms): 376 s on 16 vCPUs (AMD EPYC).", "PBEsol relaxation under constant forces in VASP, 2 runs (24 atoms): 519 to 538 s each on 16 vCPUs (AMD EPYC, Intel Xeon).", "PBEsol levels on a fine mesh in VASP, 2 runs (24 atoms): 176 to 205 s each on 16 vCPUs (AMD EPYC).", "LDA relaxation in VASP (24 atoms): 526 s on 16 vCPUs (Intel Xeon).", "LDA forces on displaced atoms in VASP, 4 runs (24 atoms): 378 to 1,133 s each on 16 vCPUs (AMD EPYC, Intel Xeon).", "LDA permittivity and Born charges by perturbation theory in VASP (24 atoms): 1,269 s on 16 vCPUs (AMD EPYC).", "LDA relaxation under constant forces in VASP, 2 runs (24 atoms): 442 to 523 s each on 16 vCPUs (AMD EPYC).", "LDA levels on a fine mesh in VASP (24 atoms): 224 s on 16 vCPUs (AMD EPYC).", "HSE06 single point in VASP (24 atoms): 620 s on 32 vCPUs (AMD EPYC).", "dielectric-dependent hybrid single point in VASP (24 atoms): 786 s on 32 vCPUs (AMD EPYC).", "r²SCAN+rVV10 permittivity and Born charges in finite fields in VASP (24 atoms): 5,578 s on 32 vCPUs (AMD EPYC)."]}